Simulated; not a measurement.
{"series": "Guests making the same hops into vacancies of amorphous Ni₆₀Nb₄₀, in which only the guest changes", "guest": "Cu", "host": "amorphous Ni₆₀Nb₄₀", "what": "One Cu atom on a site of Nb or Ni, hopping into a vacancy of that site's element beside it. A real glass needn't diffuse by vacancies, which can close up, above all when it's warm.", "method": "Plane-wave PAW DFT in our DFT code, in neutral cells at the host's own lattice, with a Gaussian smearing of 0.1 eV and no vibrational terms. r²SCAN relaxed the atoms to about 0.025 eV/Å, and ran climbing-image elastic bands to 0.06, at the one k-point (¼, ¼, ¼) and without the program's default test that a top has only one unstable direction. Its energies are single points with a search for lower electronic states, on a shifted 2×2×2 mesh, with a smooth cutoff centred on 510 eV, and are extrapolated to no smearing. PBEsol and RPBE have the same structures, scaled to the host's volume in that functional, with no relaxation or search of their own, so a very low barrier can come out negative. They start from r²SCAN's state, or for a foreign guest from V to Ni afresh, with a moment on it.", "search": "The learned potential PET-MAD-S 1.6 tried 96 random vacancies, each with up to three of its nearest like atoms. 64 stayed open at both ends of a hop with a barrier, and each took its easiest such hop. r²SCAN ran 12 of them for the host's own atom, and these are among those that it confirmed. So they aren't a fair sample of all its sites, and probably favour that atom over a guest. A guest starts from that atom's band. The potential also relaxed three bowed paths for it, and r²SCAN ran the lowest that went another way, if that was about as low. Other neighbours' hops, and the vacancy's way back round the guest, weren't tried.", "definitions": "The substitution energy is that of exchanging a host atom for the guest, with both elements as reservoirs. It and the binding count from any lower state to which the host relaxed once its atom was put back (host_settled_by_eV). A vacancy's formation energy is against its own element too. The binding is positive where the guest makes the vacancy cheaper to form. The barrier is the path's top over its start. The activation over the host's own atom is the guest's barrier, less that atom's on the same hop and less the binding. An element's reference is its crystal, relaxed in each functional: face-centred cubic Cu; body-centred cubic Nb; face-centred cubic Ni (μB an atom: 0.7 in r²SCAN, 0.6 in PBEsol, 0.7 in RPBE). A rate is (kT/h) exp(−barrier/kT), with that prefactor assumed, for a guest that is already at the start. It ignores the hop back, and so is no rate of diffusion. Neighbours lie within 0.45 Å of the sum of the two covalent radii. Charges and volumes are Bader's, and are null where the program warned of unstable basins at or beside the guest, and for Be, whose charges proved erratic. Moments are Hirshfeld's, and in a host that is otherwise no magnet a small one on the cell alone may be an artefact. atoms_near lists those within 3.6 Å of the guest, by their x, y and z from it in Å. band is at the one k-point, and gives each image's distance of the guest from its start in Å, and its energy in eV. Of the other bands, an unfinished one was usually stopped as too high, so its top is no saddle, and one to no well ends under 0.05 eV below its top. band's_warnings are the program's own codes. estimated_change_at_a_relaxed_volume_eV comes from the pressures and the bulk modulus, and isn't included in any value.", "lab_check": "This missed its check. In 14 cases in glasses of metals alone, changes between guests in the main method's mean activation over the host's own atom were set against those in measured activation energies of diffusion (Hahn et al., 1987; Dörner and Mehrer, 1991; Sharma et al., 1994; Faupel et al., 2003). They were off by a mean of 0.28 eV, or 99% of their measured size, and 3 of the 6 over 0.3 eV had the right sign. No barrier, binding, substitution energy or vacancy's energy was checked by itself.", "known_errors": "Sites differ, and one guest's barriers in one host scatter by a median 60% of their mean. A missed path leaves a barrier too high. Twice as many bowed paths from another seed moved 48 barriers by a mean of 0.000 eV (0.0% of their mean size). Going from the one k-point to the mesh moved 1309 barriers of voids and vacancies by a mean of 0.05 eV (5% of their mean size), and a 3×3×3 mesh then moved 16 voids' barriers by a mean of 0.02 eV (1% of their mean size). VASP's r²SCAN, on the same structures, differed from 23 barriers by a mean of 0.005 eV (0.5% of their mean size). The test of a top's order left 13 voids' barriers unchanged, 12 of them in metallic glasses. Three more, in trial cells of nitrides, gave no comparison, as the repeat found a lower start. No larger cell was tried.", "the_host": {"cells": "3 periodic cells with no surface, chosen from four or five for a low energy and no strong Bragg peak, though so small a cell can be partly ordered or demixed. Learned potentials quenched them from the melt (NEP89, under 1 GPa, at about 1, 2 and 6 K/ps). The learned PET-MAD-S 1.6 annealed each briefly and kept whichever of 580 or more local disturbances, swaps of unlike atoms among them, lowered it, and r²SCAN relaxed it to about zero stress. Such a glass can still settle further, and a deposited film can be more porous, less pure or crystalline.", "atoms_in_a_cell": {"Nb": 40, "Ni": 60}, "in_r²SCAN_without_spin": {"density_g_cm3": 8.9, "one_cell's_rough_bulk_modulus_GPa": 210, "states_at_the_Fermi_level_per_eV_and_atom": 0.9, "mean_Bader_charges_e": {"Nb": 0.94, "Ni": -0.62}}}, "over_the_hops": {"on_Nb_sites": {"substitution_energy_eV": {"count": 2, "mean": {"r²SCAN": 0.69, "PBEsol": 0.68, "RPBE": 0.61}, "r²SCAN's_range": [0.66, 0.73], "r²SCAN's_standard_error": 0.04, "methods'_agreement_beyond_0.05_eV": {"on_each_member's_sign": {"agree": 2, "disagree": 0}, "on_each_pair's_order": {"agree": 1, "disagree": 0}}}, "binding_to_the_vacancy_eV": null, "barrier_eV": null, "activation_over_the_host's_own_atom_eV": null}, "on_Ni_sites": {"substitution_energy_eV": {"count": 2, "mean": {"r²SCAN": 0.55, "PBEsol": 0.6, "RPBE": 0.58}, "r²SCAN's_range": [0.54, 0.55], "r²SCAN's_standard_error": 0.0, "methods'_agreement_beyond_0.05_eV": {"on_each_member's_sign": {"agree": 2, "disagree": 0}, "on_each_pair's_order": {"agree": 0, "disagree": 0, "too_close_to_tell": 1}}}, "binding_to_the_vacancy_eV": {"count": 2, "mean": {"r²SCAN": 0.04, "PBEsol": 0.04, "RPBE": 0.05}, "r²SCAN's_range": [0.02, 0.06], "r²SCAN's_standard_error": 0.02, "methods'_agreement_beyond_0.05_eV": {"on_each_member's_sign": {"agree": 1, "disagree": 0, "too_close_to_tell": 1}, "on_each_pair's_order": {"agree": 0, "disagree": 0, "too_close_to_tell": 1}}}, "barrier_eV": {"count": 2, "mean": {"r²SCAN": 0.21, "PBEsol": 0.2, "RPBE": 0.14}, "r²SCAN's_range": [0.18, 0.24], "r²SCAN's_standard_error": 0.03, "methods'_agreement_beyond_0.05_eV": {"on_each_member's_sign": {"agree": 2, "disagree": 0}, "on_each_pair's_order": {"agree": 1, "disagree": 0}}}, "activation_over_the_host's_own_atom_eV": {"count": 2, "mean": {"r²SCAN": -0.16, "PBEsol": -0.15, "RPBE": -0.14}, "r²SCAN's_range": [-0.17, -0.14], "r²SCAN's_standard_error": 0.02, "methods'_agreement_beyond_0.05_eV": {"on_each_member's_sign": {"agree": 2, "disagree": 0}, "on_each_pair's_order": {"agree": 0, "disagree": 0, "too_close_to_tell": 1}}}}}, "hops": [{"hop": 1, "cell": 1, "between_sites_of": "Nb", "no_barrier": "Beside this guest, a host atom (Ni) moved into the vacancy, so the guest doesn't make this hop.", "no_binding": "The vacancy didn't stay open beside this guest.", "substitution_energy_eV": {"r²SCAN": 0.66, "PBEsol": 0.63, "RPBE": 0.57}, "barrier_of_the_host's_own_atom_eV": {"r²SCAN": 0.83, "PBEsol": 0.89, "RPBE": 0.91}, "vacancy's_formation_energy_with_no_guest_eV": {"r²SCAN": 2.83, "PBEsol": 2.92, "RPBE": 2.54}, "in_r²SCAN": {"with_no_vacancy": {"distance_from_the_site_Å": 0.2, "neighbours": {"Nb": {"count": 7, "shortest_Å": 2.76, "mean_Å": 2.89}, "Ni": {"count": 7, "shortest_Å": 2.69, "mean_Å": 2.85}}, "charge_e": -0.34, "volume_Å³": 14.5, "moment_μB": 0.0}, "at_the_start": {"neighbours": {"Nb": {"count": 6, "shortest_Å": 2.67, "mean_Å": 2.81}, "Ni": {"count": 7, "shortest_Å": 2.59, "mean_Å": 2.79}}, "charge_e": -0.37, "volume_Å³": 14.1, "moment_μB": 0.0, "atoms_near": "Ni 2.09 -0.53 1.43; Nb 0.57 0.89 -2.44; Ni 1.56 -2.17 -0.39; Ni -1.62 1.77 -1.31; Nb -0.13 -2.19 1.65; Nb -2.74 -0.33 -0.11; Ni -1.39 -0.17 2.41; Nb 1.96 1.93 0.63; Ni 2.67 0.08 -0.94; Nb -1.48 2.11 1.21; Ni -1.58 -0.48 -2.40; Ni 0.69 1.08 2.69; Nb -1.14 -2.65 -0.91; Ni 0.51 -1.78 -2.56"}}}, {"hop": 2, "cell": 1, "between_sites_of": "Nb", "no_barrier": "Beside this guest, a host atom (Ni) moved into the vacancy, so the guest doesn't make this hop.", "no_binding": "The vacancy didn't stay open beside this guest.", "substitution_energy_eV": {"r²SCAN": 0.73, "PBEsol": 0.73, "RPBE": 0.65}, "barrier_of_the_host's_own_atom_eV": {"r²SCAN": 0.77, "PBEsol": 0.83, "RPBE": 0.78}, "vacancy's_formation_energy_with_no_guest_eV": {"r²SCAN": 2.2, "PBEsol": 2.27, "RPBE": 2.02}, "in_r²SCAN": {"with_no_vacancy": {"distance_from_the_site_Å": 0.2, "neighbours": {"Nb": {"count": 5, "shortest_Å": 2.65, "mean_Å": 2.94}, "Ni": {"count": 8, "shortest_Å": 2.44, "mean_Å": 2.63}}, "charge_e": -0.15, "volume_Å³": 13.0, "moment_μB": 0.0}, "at_the_start": {"neighbours": {"Nb": {"count": 4, "shortest_Å": 2.65, "mean_Å": 2.86}, "Ni": {"count": 9, "shortest_Å": 2.4, "mean_Å": 2.71}}, "charge_e": -0.15, "volume_Å³": 13.1, "moment_μB": 0.0, "atoms_near": "Ni 1.71 -0.08 -1.68; Ni 0.21 -2.17 -1.10; Ni -1.39 2.16 0.08; Ni 1.04 2.41 0.22; Nb -2.54 -0.30 0.71; Ni -0.80 -1.08 2.40; Nb -0.32 1.56 2.24; Ni -0.41 -0.42 -2.71; Ni 1.50 -0.50 2.37; Ni -2.21 0.82 -1.80; Ni 2.21 -2.03 -0.03; Nb 2.94 0.34 0.55; Ni -2.14 -1.65 -1.32; Nb 0.23 2.10 -2.17; Ni 0.90 -2.79 1.94"}}}, {"hop": 3, "cell": 2, "between_sites_of": "Ni", "barrier_eV": {"r²SCAN": 0.24, "PBEsol": 0.24, "RPBE": 0.19}, "end_over_start_eV": {"r²SCAN": -0.69, "PBEsol": -0.73, "RPBE": -0.66}, "substitution_energy_eV": {"r²SCAN": 0.54, "PBEsol": 0.59, "RPBE": 0.57}, "binding_to_the_vacancy_eV": {"r²SCAN": 0.02, "PBEsol": 0.02, "RPBE": 0.02}, "activation_over_the_host's_own_atom_eV": {"r²SCAN": -0.14, "PBEsol": -0.13, "RPBE": -0.13}, "barrier_of_the_host's_own_atom_eV": {"r²SCAN": 0.36, "PBEsol": 0.36, "RPBE": 0.3}, "vacancy's_formation_energy_with_no_guest_eV": {"r²SCAN": 2.02, "PBEsol": 2.16, "RPBE": 1.91}, "log10_of_the_hop's_rate_per_s": {"100 °C": {"r²SCAN": 9.7, "PBEsol": 9.6, "RPBE": 10.4, "spread": 0.8}, "400 °C": {"r²SCAN": 11.4, "PBEsol": 11.3, "RPBE": 11.8, "spread": 0.5}}, "in_r²SCAN": {"with_no_vacancy": {"distance_from_the_site_Å": 0.0, "neighbours": {"Nb": {"count": 6, "shortest_Å": 2.53, "mean_Å": 2.83}, "Ni": {"count": 5, "shortest_Å": 2.35, "mean_Å": 2.46}}, "charge_e": -0.53, "volume_Å³": 13.2, "moment_μB": 0.0}, "at_the_start": {"neighbours": {"Nb": {"count": 5, "shortest_Å": 2.57, "mean_Å": 2.72}, "Ni": {"count": 4, "shortest_Å": 2.29, "mean_Å": 2.47}}, "charge_e": -0.56, "volume_Å³": 14.7, "moment_μB": 0.0, "atoms_near": "Ni 1.79 0.59 1.31; Ni -1.30 1.25 -1.68; Ni 2.34 0.35 -0.99; Nb -2.32 0.77 0.80; Ni 0.81 2.16 -1.13; Nb 0.52 -0.89 -2.44; Nb -1.34 -2.30 -0.15; Nb -0.33 -1.38 2.44; Nb 0.26 2.67 1.14; Ni -0.36 1.12 2.83; Nb -2.32 -0.74 -2.50"}, "at_the_top": {"neighbours": {"Nb": {"count": 4, "shortest_Å": 2.54, "mean_Å": 2.68}, "Ni": {"count": 3, "shortest_Å": 2.28, "mean_Å": 2.44}}, "charge_e": -0.45, "volume_Å³": 14.7, "moment_μB": 0.0, "atoms_near": "Ni 1.29 1.32 1.33; Ni 2.04 1.00 -0.96; Nb -1.86 -1.73 -0.15; Nb 0.11 -0.33 -2.55; Ni -1.35 1.57 -1.53; Nb -0.79 -0.80 2.52; Nb -2.45 1.26 0.74; Ni 0.53 2.81 -0.97; Ni 0.39 -2.78 -1.44; Ni 2.93 -0.64 1.04; Ni -0.77 1.75 2.88; Nb 2.75 -1.31 -1.71; Ni -0.05 -3.45 0.86; Nb -0.18 3.36 1.22"}, "moving_most_across_the_top": "the guest", "at_the_end": {"neighbours": {"Nb": {"count": 5, "shortest_Å": 2.68, "mean_Å": 2.77}, "Ni": {"count": 6, "shortest_Å": 2.43, "mean_Å": 2.55}}, "charge_e": -0.42, "volume_Å³": 13.7, "moment_μB": 0.0}, "jump_Å": 2.01, "neighbours_left_behind": 4, "other_atoms_that_moved_over_1_Å": [], "band": [[0.0, 0.0], [0.3, 0.1], [0.8, 0.25], [1.3, 0.0], [1.7, -0.46], [2.0, -0.61], [2.0, -0.62]], "moved_with_spin": false, "rise_in_the_cell's_pressure_from_start_to_top_GPa": -0.04, "estimated_change_at_a_relaxed_volume_eV": {"barrier": 0.0}}}, {"hop": 4, "cell": 3, "between_sites_of": "Ni", "barrier_eV": {"r²SCAN": 0.18, "PBEsol": 0.15, "RPBE": 0.08}, "end_over_start_eV": {"r²SCAN": -0.6, "PBEsol": -0.64, "RPBE": -0.52}, "substitution_energy_eV": {"r²SCAN": 0.55, "PBEsol": 0.61, "RPBE": 0.59}, "binding_to_the_vacancy_eV": {"r²SCAN": 0.06, "PBEsol": 0.06, "RPBE": 0.08}, "activation_over_the_host's_own_atom_eV": {"r²SCAN": -0.17, "PBEsol": -0.17, "RPBE": -0.16}, "barrier_of_the_host's_own_atom_eV": {"r²SCAN": 0.3, "PBEsol": 0.25, "RPBE": 0.17}, "vacancy's_formation_energy_with_no_guest_eV": {"r²SCAN": 1.45, "PBEsol": 1.59, "RPBE": 1.39}, "log10_of_the_hop's_rate_per_s": {"100 °C": {"r²SCAN": 10.4, "PBEsol": 10.9, "RPBE": 11.7, "spread": 1.3}, "400 °C": {"r²SCAN": 11.8, "PBEsol": 12.0, "RPBE": 12.5, "spread": 0.7}}, "in_r²SCAN": {"with_no_vacancy": {"distance_from_the_site_Å": 0.1, "neighbours": {"Nb": {"count": 7, "shortest_Å": 2.47, "mean_Å": 2.78}, "Ni": {"count": 4, "shortest_Å": 2.33, "mean_Å": 2.51}}, "charge_e": -0.61, "volume_Å³": 13.5, "moment_μB": 0.0}, "at_the_start": {"neighbours": {"Nb": {"count": 7, "shortest_Å": 2.47, "mean_Å": 2.76}, "Ni": {"count": 3, "shortest_Å": 2.33, "mean_Å": 2.51}}, "charge_e": -0.67, "volume_Å³": 14.6, "moment_μB": 0.0, "atoms_near": "Ni -0.76 -0.71 2.09; Nb -0.04 -1.94 -1.53; Ni 2.15 -0.63 -1.17; Nb -0.27 1.84 -1.77; Nb 1.77 -0.73 1.83; Ni -2.24 0.30 -1.41; Nb 0.00 1.82 2.01; Nb 2.20 1.68 -0.21; Nb -2.46 -1.40 0.37; Nb -0.22 -3.11 1.13; Ni -1.00 -0.58 -3.39"}, "at_the_top": {"neighbours": {"Nb": {"count": 7, "shortest_Å": 2.48, "mean_Å": 2.84}, "Ni": {"count": 3, "shortest_Å": 2.33, "mean_Å": 2.57}}, "charge_e": -0.54, "volume_Å³": 14.6, "moment_μB": 0.0, "atoms_near": "Ni -0.12 -1.26 1.95; Ni -1.70 -0.21 -1.63; Nb 0.41 1.31 -2.07; Nb 0.80 1.37 1.98; Nb -1.89 -1.93 0.23; Nb 0.58 -2.25 -1.46; Nb 2.26 -1.16 1.43; Ni -1.70 2.30 -0.94; Nb 2.78 1.22 -0.43; Ni 2.80 -1.09 -1.35; Ni 1.15 3.20 0.08; Nb -2.13 0.27 2.64; Ni -3.45 0.07 0.25"}, "moving_most_across_the_top": "the guest", "at_the_end": {"neighbours": {"Nb": {"count": 4, "shortest_Å": 2.59, "mean_Å": 2.73}, "Ni": {"count": 6, "shortest_Å": 2.29, "mean_Å": 2.4}}, "charge_e": -0.41, "volume_Å³": 12.4, "moment_μB": 0.0}, "jump_Å": 2.62, "neighbours_left_behind": 5, "other_atoms_that_moved_over_1_Å": [], "band": [[0.0, 0.0], [0.8, 0.2], [1.3, 0.08], [1.9, -0.33], [2.3, -0.51], [2.4, -0.54], [2.6, -0.58]], "moved_with_spin": false, "rise_in_the_cell's_pressure_from_start_to_top_GPa": -0.01, "estimated_change_at_a_relaxed_volume_eV": {"barrier": 0.0}}}], "run_times": ["r²SCAN relaxations and elastic bands in our DFT code, for a hop into a vacancy, 8 runs (99 atoms): 21 to 75 s each on one H200.", "searches for lower electronic states, and single points in r²SCAN, PBEsol and RPBE, in our DFT code, 15 runs (99 to 100 atoms): 40 to 152 s each on one H200.", "a search for paths on the learned potential PET-MAD-S 1.6, 4 runs (99 atoms): 249 to 590 s each on 4 vCPUs (AMD EPYC, Intel Xeon).", "r²SCAN relaxations in our DFT code, of a guest on the host's site, 4 runs (100 atoms): 11 to 17 s each on one H200.", "r²SCAN relaxation of an element's crystal in our DFT code, 3 runs (1 atoms): 7 to 9 s each on 8 vCPUs (AMD EPYC).", "PBEsol relaxation of an element's crystal in our DFT code, 3 runs (1 atoms): 7 s each on 8 vCPUs (AMD EPYC).", "RPBE relaxation of an element's crystal in our DFT code, 3 runs (1 atoms): 6 to 8 s each on 8 vCPUs (AMD EPYC)."]}